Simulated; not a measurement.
{"material": "I4/mcm Mo₂B(101) on P6/mmm NbB₂(10-11)", "family": "joints between two conductors", "design": {"substrate": "NbB2", "film": "Mo2B", "fit": 1}, "method": "One abrupt interface between two stoichiometric slabs in vacuum, at 0 K, with the film strained to the substrate. Indices are on the axes of each space group's standard setting. Each crystal was relaxed beforehand in r²SCAN+rVV10 in VASP. The learned potential PET-MAD ranked its faces and endings, and with D3 chose the arrangement, and but for magnetic metals and some other magnets set the film's thinning and inner displacements and each slab's far face, which DFT holds as they are. r²SCAN+rVV10 in our DFT code (PAW, 480 eV, dipole correction) relaxed up to 6 Å on each side of the interface, and the same atoms of each slab alone, for up to three pairs of endings. The values are those of the pair with the highest work of separation less the cost of its two cuts, which is the potential's less what the bare slabs gain in DFT.", "check_against_measurements": {"summary": "The works were compared with published values for 30 pairs. The 6 pairs of solid elements, whose values rest on estimated surface energies, were 0.27 J/m² off (root mean square), but the 24 of a metal on a carbide, nitride or boride, mostly measured as liquid drops and then raised by 28% (the median by which the solid metals' calculated surface energies exceed their liquids' measured surface tensions), were 1.3 J/m² too high on average, and their differences hardly beat predicting none (1.15 against 1.26 J/m²). The work functions of 41 faces, nearly all of elements, were 0.31 eV off, and 0.11 eV too low on average. Works between other compounds, and the distance, are unchecked. About a fifth of the library was added after this comparison: most of its magnets, ordered alloys and semimetals, every crystal of over 24 atoms, and those with Pr, Nd or a noble gas.", "properties": {"work of separation": {"bar": "missed, with an error in a change of 1.18 J/m², against a bar of 0.45 and 1.44 for predicting no change", "least_change_taken_as_resolved": "1.45 J/m²"}, "contact potential": {"bar": "missed, with an error in a change of 0.41 eV, against a bar of 0.30 and 0.82 for predicting no change", "least_change_taken_as_resolved": "0.45 eV"}}}, "warnings": ["Nothing tests how far the two crystals would react in time, or whether this interface could be grown. Other faces, endings or oxygen contents can give very different values."], "substrate": {"formula": "NbB2", "space_group": "P6/mmm", "lattice_lengths_A": [3.098, 3.098, 3.32], "face": "(10-11)", "cells_in_the_ending": 1, "outer_planes_before_relaxing": "B, Nb at 0.3 Å, B at 0.7 Å, B at 2.1 Å", "on_the_relaxed_bare_face": "each element's outermost atom lies at a depth of 0.0 Å for B and 0.4 Å for Nb", "bare_work_function_eV": 4.42}, "film": {"formula": "Mo2B", "space_group": "I4/mcm", "lattice_lengths_A": [5.533, 5.533, 4.753], "face": "(101)", "cells_in_the_ending": 1, "outer_planes_before_relaxing": "MoB, Mo at 0.6 Å, MoB at 1.9 Å, Mo at 2.4 Å", "on_the_relaxed_bare_face": "each element's outermost atom lies at a depth of 0.0 Å for Mo and 0.3 Å for B", "note": "The lattice lengths are the unstrained crystal's, and the bare levels the strained film's.", "bare_work_function_eV": 4.08}, "fit": "2 cells of Mo₂B(101) on 3 of NbB₂(10-11), with [1-1-1] along [2-1-1-3], in 39.7 Å² and 96 atoms; the film is strained by +3.3% and −4.9% in the plane and +0.5% along its normal", "values": {"work_of_separation_J_per_m2": 4.34, "shortest_distance_across_A": 2.17, "contact_potential_eV": -0.33}, "standard_errors": {}, "definitions": {"work_of_separation_J_per_m2": "The energy to part the interface into two relaxed slabs, with the film still strained.", "shortest_distance_across_A": "The shortest distance between an atom of the substrate and one of the film.", "contact_potential_eV": "The film's work function less the substrate's, on the bare faces that join."}, "search": ["the learned potential PET-MAD, with D3's dispersion, relaxed 32 placings, and has a work of separation of 4.70 J/m² for this one", "NbB₂ ends, before relaxing and in one cell of its face, in B, Nb at 0.3 Å, B at 0.7 Å, B at 2.1 Å", "Mo₂B ends, before relaxing and in one cell of its face, in MoB, Mo at 0.6 Å, MoB at 1.9 Å, Mo at 2.4 Å"], "other_endings": [], "bonding": "shortest distance across 2.17 Å (Mo–B, the film's atom first); contacts within 1.17 times their covalent radii and 0.7 Å of both atoms' shortest: Mo–B 20.2 per nm² at 2.17–2.56 Å, B–Nb 5.0 per nm² at 2.46–2.63 Å, Mo–Nb 5.0 per nm² at 2.78–2.96 Å", "structure": {"cell_A": [[1.549, 4.268, 0.0], [-7.746, 4.268, 0.0], [0.0, 0.0, 38.4]], "symbols": "B Nb B B Nb B B Nb B B Nb B B Nb B B Nb B B Nb B B Nb B B Nb B B Nb B B Nb B B Nb B B Nb B B Nb B B Nb B B Nb B B Nb B B Nb B Mo B Mo Mo B Mo Mo B Mo Mo B Mo Mo B Mo Mo B Mo Mo B Mo Mo B Mo Mo B Mo Mo B Mo Mo B Mo Mo B Mo Mo B Mo Mo B Mo", "substrate_atoms": 54, "positions_from_the_learned_potential_A": [[-4.65, 6.18, 7.23], [-3.1, 4.39, 7.62], [-3.1, 6.81, 7.64], [-4.65, 3.64, 9.26], [-4.65, 6.07, 9.63], [-6.2, 4.22, 9.96], [-3.1, 5.35, 11.35], [-4.65, 3.49, 11.7], [-4.65, 5.89, 12.05], [-4.65, 7.02, 13.44], [-3.09, 5.16, 13.8], [-4.64, 3.3, 14.14], [-4.63, 4.41, 15.55], [-4.63, 6.82, 15.86], [-3.1, 4.95, 16.3], [-3.12, 6.08, 17.68], [-4.69, 4.21, 18.01], [-4.76, 6.68, 18.27], [0.0, 1.91, 7.23], [-6.19, 4.39, 7.62], [-6.2, 6.81, 7.64], [-6.2, 7.91, 9.26], [0.0, 1.81, 9.63], [0.0, 4.22, 9.96], [-6.2, 5.35, 11.35], [-6.2, 7.76, 11.7], [0.0, 1.62, 12.05], [-0.0, 2.75, 13.44], [-6.19, 5.15, 13.77], [-6.2, 7.56, 14.12], [-0.0, 0.15, 15.47], [-0.01, 2.55, 15.83], [-6.17, 4.97, 16.17], [-6.19, 6.08, 17.57], [-7.74, 4.28, 17.76], [0.07, 2.39, 18.15], [-3.1, 1.91, 7.23], [0.0, 4.39, 7.62], [-1.55, 2.54, 7.64], [-1.55, 3.64, 9.26], [-3.1, 1.81, 9.63], [-3.1, 4.22, 9.96], [-1.55, 1.08, 11.35], [-1.55, 3.49, 11.7], [-1.55, 5.89, 12.05], [-3.1, 2.75, 13.44], [-1.56, 0.89, 13.78], [-1.56, 3.3, 14.15], [-1.56, 4.4, 15.57], [-3.11, 2.55, 15.94], [-0.02, 4.97, 16.21], [-1.54, 1.82, 17.61], [-1.5, 4.24, 18.05], [-3.07, 2.35, 18.48], [-1.12, 4.77, 31.17], [-3.33, 5.27, 31.16], [-3.74, 3.03, 30.7], [-4.6, 6.5, 29.62], [-4.91, 4.19, 29.06], [-2.49, 4.85, 28.97], [-3.74, 2.81, 27.69], [-1.33, 3.45, 27.6], [-4.78, 5.43, 27.11], [-2.54, 4.68, 25.95], [-2.89, 2.38, 25.49], [-5.13, 3.01, 25.38], [-4.83, 5.25, 24.08], [-2.41, 5.89, 24.0], [-2.77, 3.59, 23.52], [-5.17, 2.87, 22.39], [-3.99, 4.85, 21.9], [-1.55, 5.44, 21.85], [-2.87, 3.43, 20.53], [-5.0, 4.12, 20.46], [-3.5, 6.06, 19.94], [-5.77, 4.77, 31.17], [-0.23, 1.01, 31.16], [0.9, 3.03, 30.7], [-1.5, 2.23, 29.62], [-0.27, 4.19, 29.06], [-7.14, 4.85, 28.97], [0.9, 2.81, 27.69], [-5.98, 3.45, 27.6], [-1.68, 1.16, 27.11], [-7.19, 4.68, 25.95], [-5.99, 6.65, 25.49], [-0.49, 3.01, 25.38], [-1.73, 0.97, 24.09], [-7.05, 5.89, 23.98], [-5.89, 7.87, 23.49], [-0.53, 2.79, 22.33], [0.67, 4.73, 21.79], [-6.25, 5.45, 21.73], [-5.78, 7.66, 20.35], [-0.46, 3.99, 20.41], [-1.04, 1.69, 19.86]], "relaxed_positions_A": [[-4.65, 6.18, 7.23], [-3.1, 4.39, 7.62], [-3.1, 6.81, 7.64], [-4.65, 3.64, 9.26], [-4.65, 6.07, 9.63], [-6.2, 4.22, 9.96], [-3.1, 5.35, 11.35], [-4.65, 3.49, 11.7], [-4.65, 5.89, 12.05], [-4.65, 7.02, 13.44], [-3.1, 5.17, 13.8], [-4.64, 3.3, 14.15], [-4.65, 4.44, 15.55], [-4.65, 6.85, 15.86], [-3.11, 4.99, 16.31], [-3.12, 6.14, 17.71], [-4.71, 4.27, 18.02], [-4.77, 6.74, 18.29], [0.0, 1.91, 7.23], [-6.19, 4.39, 7.62], [-6.2, 6.81, 7.64], [-6.2, 7.91, 9.26], [0.0, 1.81, 9.63], [0.0, 4.22, 9.96], [-6.2, 5.35, 11.35], [-6.2, 7.76, 11.7], [0.0, 1.62, 12.05], [0.0, 2.75, 13.44], [-6.19, 5.17, 13.77], [-6.2, 7.57, 14.12], [-0.01, 0.17, 15.49], [-0.02, 2.6, 15.83], [-6.2, 5.0, 16.18], [-6.21, 6.11, 17.59], [-7.76, 4.3, 17.79], [0.05, 2.43, 18.15], [-3.1, 1.91, 7.23], [0.0, 4.39, 7.62], [-1.55, 2.54, 7.64], [-1.55, 3.64, 9.26], [-3.1, 1.81, 9.63], [-3.1, 4.22, 9.96], [-1.55, 1.08, 11.35], [-1.55, 3.49, 11.7], [-1.55, 5.89, 12.05], [-3.1, 2.75, 13.44], [-1.56, 0.9, 13.78], [-1.56, 3.31, 14.15], [-1.57, 4.44, 15.56], [-3.13, 2.6, 15.92], [-0.03, 5.02, 16.22], [-1.56, 1.87, 17.64], [-1.5, 4.29, 18.03], [-3.07, 2.4, 18.48], [-1.09, 4.84, 31.22], [-3.3, 5.34, 31.21], [-3.71, 3.1, 30.75], [-4.57, 6.57, 29.67], [-4.88, 4.26, 29.11], [-2.46, 4.92, 29.02], [-3.71, 2.88, 27.74], [-1.3, 3.52, 27.65], [-4.75, 5.5, 27.16], [-2.51, 4.75, 26.0], [-2.85, 2.45, 25.54], [-5.1, 3.08, 25.43], [-4.81, 5.33, 24.12], [-2.39, 5.94, 24.03], [-2.73, 3.63, 23.56], [-5.11, 2.96, 22.43], [-3.92, 4.93, 21.95], [-1.5, 5.5, 21.87], [-2.82, 3.49, 20.56], [-4.95, 4.19, 20.47], [-3.52, 6.11, 19.98], [-5.74, 4.84, 31.22], [-0.2, 1.07, 31.21], [0.94, 3.1, 30.75], [-1.47, 2.3, 29.67], [-0.23, 4.26, 29.11], [-7.11, 4.92, 29.02], [0.94, 2.88, 27.74], [-5.95, 3.52, 27.65], [-1.65, 1.23, 27.16], [-7.16, 4.75, 26.0], [-5.95, 6.72, 25.54], [-0.45, 3.08, 25.43], [-1.7, 1.05, 24.12], [-7.02, 5.97, 24.02], [-5.86, 7.94, 23.54], [-0.45, 2.87, 22.34], [0.73, 4.83, 21.83], [-6.14, 5.55, 21.75], [-5.69, 7.8, 20.41], [-0.42, 4.05, 20.41], [-1.04, 1.75, 19.89]], "largest_force_eV_per_A": 0.054}, "run_times": ["structure search with the learned potential PET-MAD and D3 (96 atoms): 231 s on 16 vCPUs (AMD EPYC).", "r²SCAN+rVV10 relaxation of a slab in our DFT code, 3 runs (42 to 96 atoms): 35 to 141 s each on 16 vCPUs (AMD EPYC).", "r²SCAN+rVV10 single point of a slab in our DFT code, 3 runs (42 to 96 atoms): 45 to 196 s each on 16 vCPUs (AMD EPYC)."]}